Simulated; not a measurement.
{"formula": "Y2Ta2C3", "space_group": "C2/m", "property": "relaxed structure and formation energy", "method": {"name": "r²SCAN", "program": "dft", "known_error": "On alloys and other crystals with few anions or none in our tests, it missed measured formation enthalpies by 0.05 eV per atom and volumes by 1.5% on average. Its competing phases and elements may have used any of our builds. Put on one zero, their energies agreed within 0.13 meV per atom in nine of ten, but about one magnetic run in fifty ended in another state."}, "notes": ["A learned potential took the relaxation's first steps, and DFT finished it. No distortion of lower symmetry was looked for, except any that an order of spins or orbitals brings, so the crystal may be unstable against one.", "The values with spin–orbit coupling rest on a further run, with no atom moved. All the others leave it out.", "The hull is built from a list of measured and predicted phases of these elements, in the same method. Most of those were relaxed by a learned potential and then loosely by DFT, which in a few left the potential's cell as it was.", "In our tests the cohesive energies of 22 transition metals missed by 0.4 eV per atom on average, and a compound carries its elements' errors in proportion.", "The states at the Fermi level are averaged over about 0.1 eV.", "A label such as C1 counts that element's sites, in the structure's order.", "The formation energy is relative to hcp Y (ferromagnetic in r²SCAN, unlike the real metal; the moments lower that metal by about 40 meV per Y atom), bcc Ta and graphite."], "values": {"formation_energy_eV_per_atom": -0.587, "energy_above_hull_meV_per_atom": 28, "cohesive_energy_eV_per_atom": 7.3, "band_gap_eV": 0.0, "states_at_fermi_level_per_eV_per_atom": 0.35, "unenhanced_sommerfeld_coefficient_mJ_per_K2_per_mol_of_atoms": 0.84, "density_g_per_cm3": 8.72, "volume_Å3_per_atom": 15.66, "magnetic_order": "none", "formation_energy_with_spin_orbit_eV_per_atom": -0.585, "band_gap_with_spin_orbit_eV": 0.0, "states_at_fermi_level_with_spin_orbit_per_eV_per_atom": 0.36, "dimensions_of_bonding": 3, "is_polar": false, "nearest_neighbours_Å": {"Ta–C": 2.12, "Y–C": 2.5}, "neighbours": {"Y": "5 C (1 at 2.50, 2 at 2.53 and 2 at 2.67 Å), 7 Ta at 3.24 to 3.48 Å and 5 Y (2 at 3.46, 2 at 3.62 and 1 at 3.70 Å)", "Ta": "4 C (1 at 2.12, 2 at 2.14 and 1 at 2.16 Å), 4 Ta (2 at 3.00 and 2 at 3.46 Å) and 7 Y at 3.24 to 3.48 Å", "C1": "2 Ta at 2.12 Å (180° apart) and 4 Y at 2.53 Å", "C2": "3 Ta (2 at 2.14 and 1 at 2.16 Å) and 3 Y (1 at 2.50 and 2 at 2.67 Å)"}, "lowest_mixture_of_other_formulas": [{"formula": "Y2TaC2", "space_group": "C2/c", "share_of_atoms": 0.571, "formation_energy_eV_per_atom": -0.568, "structure_is_by_analogy": true}, {"formula": "YTa4C4", "space_group": "I4/m", "share_of_atoms": 0.257, "formation_energy_eV_per_atom": -0.682, "structure_is_by_analogy": true}, {"formula": "YTa2C3", "space_group": "P-3m1", "share_of_atoms": 0.171, "formation_energy_eV_per_atom": -0.668, "structure_is_from": "our own calculations"}], "energy_above_that_mixture_meV_per_atom": 28}, "structure": {"cell": {"a": 11.732, "b": 3.465, "c": 5.722, "beta": 109.51}, "sites": [["Y", "4i", 0.3849, 0, 0.6872], ["Ta", "4i", 0.1454, 0, 0.858], ["C", "2a", 0, 0, 0], ["C", "4i", 0.2707, 0, 0.2326]], "relaxed_in": "r²SCAN", "before_relaxation": {"source": "a calculated one, made by putting other elements into a structure from the Materials Project or the Crystallography Open Database and relaxing it with the learned potential PET-OMat", "space_group": "C2/m", "cell": {"a": 11.753, "b": 3.467, "c": 5.711, "beta": 109.24}, "sites": [["Y", "4i", 0.3845, 0, 0.6852], ["Ta", "4i", 0.1448, 0, 0.8547], ["C", "2a", 0, 0, 0], ["C", "4i", 0.2697, 0, 0.2327]]}}, "notes_on_the_results": {"notes": ["Through its 5 C, Y shares edges with 5 Y and 3 Ta, and corners with 2 Y (Y–C–Y 180°) and 7 Ta. Through its 4 C, Ta shares edges with 3 Y and 2 Ta, and corners with 7 Y and 3 Ta (Ta–C–Ta 108 to 180°).", "Another structure of this formula, one from Alexandria in space group C2/m too but with its atoms arranged differently, lies 28 meV per atom below the crystal. That structure has a formation energy of −0.614 eV per atom and 15.5 Å³ per atom, and is listed with 7 atoms in its primitive cell. On its own mesh of k-points, that structure's gap is zero in r²SCAN.", "No lower state came from starting with parallel or opposed spins."]}, "run_times": {"relaxation_and_ground_state": ["The learned potential PET-MAD, first guess at the structure, which DFT may not use (7 atoms): 13 s on 4 vCPUs (Intel Xeon).", "r²SCAN single point, 11 runs: from 5 s (7 atoms, 360 k-points, light settings) to 41 s (14 atoms, 180 k-points, spin-polarised, light settings) on 4 vCPUs, summing to 2.9 min.", "r²SCAN single point (14 atoms, 180 k-points, spin-polarised, light settings): 20 s on 16 vCPUs (AMD EPYC).", "r²SCAN relaxation (7 atoms, 384 k-points, 7 steps): 17 s on 4 vCPUs (Intel Xeon 6975P-C).", "r²SCAN relaxation (7 atoms, 972 k-points, 5 steps): 4 s on one H100 GPU.", "r²SCAN single point with band energies (7 atoms, 432 k-points, bands at 551 k-points): 16 s on 4 vCPUs (Intel Xeon 6975P-C).", "r²SCAN single point with density of states (7 atoms, 225 k-points, 1,800-point k-mesh for the density of states): 40 s on 4 vCPUs (AMD EPYC 7R43).", "r²SCAN+SOC single point with density of states (7 atoms, 225 k-points, 1,800-point k-mesh for the density of states): 21 s on 16 vCPUs (AMD EPYC).", "Together these used 28 vCPU-minutes and 4 s of an H100."]}}